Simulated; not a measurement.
{"formula": "Nd(HF)(BF4)2F", "space_group": "P2_1/m", "property": "core-level binding energy in X-ray photoemission", "of": {"line": "B 1s"}, "method": {"name": "HSE06 without the valence electrons' spin–orbit coupling, with a core electron taken out of one atom in a supercell of 56 atoms, and the valence electrons relaxed (ΔSCF)", "program": "our DFT code", "known_error": "In our tests without moments, this calculation in HSE06 missed 25 measured lines of B to Ti by 0.45 eV on average, mostly on the low side."}, "notes": ["The hole leaves the supercell charged. Our DFT code adds 1.18 eV for its periodic images, with the electrons' permittivity of 2.0 that it gives in r²SCAN.", "Counted from the valence band's top, an energy tells as much of that top as of the atom's charge, and a spectrum that is counted from the Fermi level would lie higher.", "The 4f electrons of Nd are held in the core, so the line is counted from a valence band's top that leaves out their levels, though those may be the real crystal's highest filled ones.", "The sites of B are numbered as the structure lists them, and a value without a site is the mean over its atoms.", "The energies are the calculation's own, with no measured line to set their scale. In the supercell, our DFT code's search for a lower state of the electrons was off. Satellites, vibrations and surfaces are left out.", "The remaining notes are on the crystal's structure and ground state.", "Nd is calculated as trivalent, with its 4f electrons held in the core, so their moment and levels are left out. Its PAW file is pslibrary's, regenerated with an added f projector that was set by agreement with VASP.", "The gap in r²SCAN is usually too narrow, but the 4f levels that are left out, above all Pr's and Tb's, can really lie inside a wide gap, and make the real one narrower still."], "structure": {"cell": {"a": 7.143, "b": 5.878, "c": 8.719, "beta": 112.97}, "sites": [["Nd", "2e", 0.2345, 0.25, 0.1574], ["B", "2e", 0.4219, 0.25, 0.8108], ["B", "2e", 0.739, 0.25, 0.5495], ["H", "2e", 0.9447, 0.25, 0.3616], ["F", "2a", 0, 0, 0], ["F", "2e", 0.2796, 0.25, 0.8868], ["F", "2e", 0.3298, 0.25, 0.6421], ["F", "2e", 0.5735, 0.25, 0.396], ["F", "2e", 0.9506, 0.25, 0.2532], ["F", "2e", 0.9196, 0.25, 0.524], ["F", "4f", 0.2683, 0.556, 0.3593], ["F", "4f", 0.4516, 0.5557, 0.1317]], "relaxed_in": "r²SCAN", "starting_structure": "a calculated one from the Materials Project"}, "values": {"binding_energy_from_the_valence_band_top_eV": 189.27, "binding_energy_from_the_valence_band_top_by_site_eV": {"B1": 189.08, "B2": 189.47}, "counted_from": "the valence band's top"}, "ground_state": {"method": "r²SCAN", "program": "our DFT code", "energy_above_hull_meV_per_atom": 0, "magnetic_order_without_4f_moments": "none"}, "notes_on_the_results": {"notes": ["The same calculation in plain r²SCAN gives a mean of 190.79 eV. Part of that difference is the core's own, and alike in all of the element's crystals."]}, "run_times": {"this_property": ["Our DFT code, HSE06 single point (28 atoms, 18 k-points): 63 s on 16 vCPUs (AMD EPYC).", "Our DFT code, r²SCAN DFPT permittivity and Born charges with their ground state (28 atoms, 30 k-points): 1.7 min on 16 vCPUs (AMD EPYC).", "pydefect, image-charge correction: 2 s on 4 vCPUs (AMD EPYC).", "Our DFT code, HSE06 ΔSCF core-level binding energy from a ground state and a spin-polarised core-hole run, 2 runs (56 atoms, 9 k-points): 10 to 16 min each on 16 vCPUs.", "Our DFT code, r²SCAN single point (28 atoms, 18 k-points): 12 s on 4 vCPUs (Intel Xeon).", "Our DFT code, r²SCAN ΔSCF core-level binding energy from a ground state and a spin-polarised core-hole run, 2 runs (56 atoms, 9 k-points): 64 to 67 s each on 16 vCPUs (Intel Xeon).", "Together these used 8.5 vCPU-hours."]}}